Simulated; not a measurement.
{"material": "amorphous Hf₀.₉Dy₀.₁O₁.₉₅ on InP", "family": "amorphous insulators on silicon, germanium and other cubic channels", "design": {"channel": "InP", "host": "Hf", "guest": "Dy", "share": 0.1, "nitrogen": 0}, "what": "one periodic stack of amorphous Hf₀.₉Dy₀.₁O₁.₉₅ and InP(001), with two interfaces", "formula": "Dy4Hf40In48O98P40", "method": "A stack is periodic, with two abrupt interfaces on InP(001), and has no native oxide, interlayer, hydrogen or fixed charge. Both of the channel's faces end in In. The insulator has just enough extra anions to take the electrons of the faces' cut bonds. The insulator was melted and quenched between the faces by the learned potential PET-MAD, with every mass set to 25 u, under restraints that keep the channel whole, its back bonds free of anions, the anions apart and the film unpolarised. Then r²SCAN relaxed it for up to about eight steps at one k-point, with the channel's inner planes held, and lined up the two sides by the potentials at their atoms. The insulator's edges are medians over 6 cells of the glass alone, which PET-MAD quenched and r²SCAN relaxed. They are from PBE0 with 1/ε∞ of exact exchange, in one snapshot of PET-MAD's zero-point and 300 K vibrations. The channel's edges are HSE06's at r²SCAN's lattice, with the valence edge raised as spin–orbit coupling raises r²SCAN's. The code is our DFT code, but for the channel's lattice and spin–orbit shift and the glass's ε∞, which are VASP's.", "check_against_measurements": {"summary": "This method failed its check, against internal photoemission from one group on 12 channels and photoemission from seven groups on silicon. Between channels, a change in the insulator's conduction edge over the channel's valence edge was 0.68 eV off (root mean square), where 0.5 was allowed and predicting no change gives 0.70. A change of insulator was 0.69 eV off for electrons, against 0.64, and 0.87 for holes, against 0.92. Without silica, both were about twice as far off as predicting no change. Against internal photoemission, the conduction edges of insulators other than silica lay 0.5 eV too low on silicon, on average, and 0.5 eV too high on germanium. Barriers for holes were 0.7 eV too high on average, and Al₂O₃'s and HfO₂'s on silicon 0.9 to 2.3 eV too high. Nine of the alloy channels weren't compared, SiGe among them. The channel's gap, which the barrier for electrons subtracts, is unchecked, as are the density, the permittivity and the bonds.", "properties": {}}, "known_limit": "Where our DFT code holds a lanthanide's 4f shell in the core, it uses pslibrary's PAW files with an added f projector. That projector was set by agreement with VASP, so a repeat in VASP isn't wholly independent.", "caveats": ["The potential feels no long-range field, and it sets where the ions near the interface end up, and so the interface's dipole. Melting eight pairs again in r²SCAN moved their mean barriers by up to 0.7 eV, and the standard errors leave that out.", "A stack has a gap if r²SCAN gives it over 0.3 eV at its one k-point. The others are averaged in, and the mean is unsound if they are the majority.", "The learned potential treated Dy as Y. DFT has Dy with its 4f shell in the core, so the edges leave out any 4f levels.", "By our own rule, a cell is partly crystallised if its cations' strongest Bragg peak is over half a perfect crystal's. Glassy ones have 0.15 to 0.4 of it, and some lie between.", "The hybrid's gaps of these glasses can miss those of real films by about 2 eV either way. Silica's is 9.9 eV against a measured 8.9 (Afanas'ev and Stesmans, 2000)."], "this_stack": {"electron_barrier_ev": 2.39, "hole_barrier_ev": 2.299, "r2scan_gap_at_one_k_point_ev": 1.827}, "mean_of_all_stacks": {"electron_barrier_ev": 2.571, "hole_barrier_ev": 2.119, "percent_with_a_gap": 100.0}, "partly_crystallised": false, "strongest_bragg_peak_of_the_cations": 0.279, "mean_atom_of_the_channel_faces": {"bonds_to_insulator_anions": 2.375, "bonds_to_insulator_cations": 0.125, "bonds_along_the_face": 0.0, "share_with_under_four_bonds": 0.0}, "largest_force_left_ev_angstrom": 0.023, "quench_ps": 13.8, "structure_from_learned_potential": {"lattice_angstrom": [[11.81, 0.0, 0.0], [0.0, 11.81, 0.0], [0.0, 0.0, 31.193]], "sites_fractional": [["In", 0.0353, 0.0242, 0.4713], ["In", 0.2712, 0.2783, 0.4883], ["In", 0.0302, 0.5212, 0.4583], ["In", 0.2592, 0.7471, 0.4653], ["In", 0.4822, 0.9883, 0.4682], ["In", 0.8099, 0.3023, 0.4782], ["In", 0.5161, 0.526, 0.4738], ["In", 0.7389, 0.7399, 0.4835], ["P", 0.1481, 0.3716, 0.4234], ["P", 0.3801, 0.1458, 0.4303], ["P", 0.1286, 0.8783, 0.4237], ["P", 0.3873, 0.6266, 0.4201], ["P", 0.6413, 0.3813, 0.4335], ["P", 0.884, 0.1357, 0.4314], ["P", 0.6338, 0.8771, 0.4293], ["P", 0.8739, 0.6384, 0.4271], ["In", 0.0082, 0.2556, 0.3791], ["In", 0.2585, 0.0108, 0.38], ["In", 0.0001, 0.755, 0.378], ["In", 0.2569, 0.5037, 0.3763], ["In", 0.5106, 0.2568, 0.3812], ["In", 0.7545, 0.006, 0.3815], ["In", 0.5101, 0.7599, 0.3778], ["In", 0.7553, 0.5059, 0.3798], ["P", 0.125, 0.125, 0.3313], ["P", 0.375, 0.375, 0.3313], ["P", 0.125, 0.625, 0.3313], ["P", 0.375, 0.875, 0.3313], ["P", 0.625, 0.125, 0.3313], ["P", 0.875, 0.375, 0.3313], ["P", 0.625, 0.625, 0.3313], ["P", 0.875, 0.875, 0.3313], ["In", 0.0, 0.0, 0.2839], ["In", 0.25, 0.25, 0.2839], ["In", 0.0, 0.5, 0.2839], ["In", 0.25, 0.75, 0.2839], ["In", 0.5, 0.0, 0.2839], ["In", 0.75, 0.25, 0.2839], ["In", 0.5, 0.5, 0.2839], ["In", 0.75, 0.75, 0.2839], ["P", 0.125, 0.375, 0.2366], ["P", 0.375, 0.125, 0.2366], ["P", 0.125, 0.875, 0.2366], ["P", 0.375, 0.625, 0.2366], ["P", 0.625, 0.375, 0.2366], ["P", 0.875, 0.125, 0.2366], ["P", 0.625, 0.875, 0.2366], ["P", 0.875, 0.625, 0.2366], ["In", 0.0, 0.25, 0.1893], ["In", 0.25, 0.0, 0.1893], ["In", 0.0, 0.75, 0.1893], ["In", 0.25, 0.5, 0.1893], ["In", 0.5, 0.25, 0.1893], ["In", 0.75, 0.0, 0.1893], ["In", 0.5, 0.75, 0.1893], ["In", 0.75, 0.5, 0.1893], ["P", 0.125, 0.125, 0.142], ["P", 0.375, 0.375, 0.142], ["P", 0.125, 0.625, 0.142], ["P", 0.375, 0.875, 0.142], ["P", 0.625, 0.125, 0.142], ["P", 0.875, 0.375, 0.142], ["P", 0.625, 0.625, 0.142], ["P", 0.875, 0.875, 0.142], ["In", 0.9974, 0.0008, 0.0937], ["In", 0.2477, 0.2534, 0.0939], ["In", 0.9997, 0.4961, 0.0947], ["In", 0.2484, 0.7525, 0.0969], ["In", 0.4981, 0.0064, 0.0945], ["In", 0.7505, 0.2456, 0.092], ["In", 0.4951, 0.4971, 0.0921], ["In", 0.7522, 0.7491, 0.0969], ["P", 0.1111, 0.3631, 0.0447], ["P", 0.3717, 0.1292, 0.0451], ["P", 0.1245, 0.8695, 0.0481], ["P", 0.3568, 0.6245, 0.0479], ["P", 0.6136, 0.3601, 0.0455], ["P", 0.8693, 0.1132, 0.0424], ["P", 0.6332, 0.8813, 0.0515], ["P", 0.8751, 0.6238, 0.0504], ["In", 0.9903, 0.2364, 0.9933], ["In", 0.2292, 0.0144, 0.0047], ["In", 0.0063, 0.7353, 0.0023], ["In", 0.2195, 0.5031, 0.0006], ["In", 0.4797, 0.2554, 0.9909], ["In", 0.777, 0.9518, 0.9965], ["In", 0.5053, 0.7442, 0.0141], ["In", 0.7359, 0.5044, 0.0087], ["O", 0.9292, 0.5372, 0.797], ["Hf", 0.546, 0.4698, 0.8192], ["O", 0.463, 0.0499, 0.8711], ["O", 0.4783, 0.3135, 0.9223], ["Hf", 0.7499, 0.2962, 0.5982], ["O", 0.5163, 0.0989, 0.9499], ["Hf", 0.919, 0.7071, 0.8046], ["O", 0.7051, 0.4155, 0.8185], ["O", 0.3805, 0.4777, 0.8551], ["Hf", 0.1817, 0.0791, 0.5554], ["O", 0.0885, 0.6161, 0.9646], ["Hf", 0.6061, 0.7116, 0.75], ["O", 0.3355, 0.9628, 0.674], ["O", 0.5478, 0.2821, 0.835], ["O", 0.831, 0.822, 0.5273], ["O", 0.4565, 0.1405, 0.7107], ["Hf", 0.4789, 0.1202, 0.5758], ["O", 0.1742, 0.0652, 0.6293], ["O", 0.8587, 0.8348, 0.8397], ["Hf", 0.5739, 0.1723, 0.6649], ["O", 0.4733, 0.6329, 0.7973], ["Hf", 0.1189, 0.0228, 0.9097], ["O", 0.7082, 0.2457, 0.9231], ["O", 0.8236, 0.3125, 0.7647], ["O", 0.0926, 0.5128, 0.6719], ["Hf", 0.6939, 0.9903, 0.7561], ["Hf", 0.0088, 0.3642, 0.5564], ["Hf", 0.1849, 0.3912, 0.7036], ["O", 0.2763, 0.9297, 0.5782], ["Hf", 0.8182, 0.3813, 0.9258], ["O", 0.3811, 0.4101, 0.9881], ["O", 0.8623, 0.3798, 0.9855], ["Hf", 0.7169, 0.2311, 0.8086], ["Hf", 0.5562, 0.1853, 0.8912], ["O", 0.0755, 0.7967, 0.6055], ["Hf", 0.9558, 0.2127, 0.7521], ["O", 0.9497, 0.131, 0.693], ["Hf", 0.3994, 0.84, 0.5523], ["O", 0.3175, 0.4935, 0.681], ["O", 0.9431, 0.2376, 0.926], ["O", 0.9552, 0.0248, 0.8878], ["Hf", 0.4051, 0.6725, 0.8599], ["O", 0.9418, 0.4127, 0.499], ["O", 0.2807, 0.2487, 0.73], ["O", 0.1046, 0.0991, 0.9688], ["O", 0.7456, 0.1712, 0.6394], ["O", 0.2362, 0.6595, 0.8806], ["Hf", 0.9298, 0.4616, 0.6602], ["O", 0.0956, 0.9035, 0.6908], ["O", 0.5913, 0.1289, 0.777], ["Hf", 0.4489, 0.9506, 0.9258], ["Hf", 0.8269, 0.7573, 0.6871], ["Dy", 0.394, 0.5503, 0.7394], ["O", 0.4395, 0.6143, 0.9262], ["O", 0.2518, 0.5681, 0.5972], ["O", 0.8593, 0.2574, 0.8516], ["O", 0.1822, 0.2642, 0.6583], ["O", 0.5058, 0.9799, 0.538], ["Hf", 0.304, 0.1415, 0.6753], ["Hf", 0.7925, 0.4894, 0.7696], ["O", 0.5832, 0.873, 0.7849], ["Hf", 0.1558, 0.7966, 0.8501], ["O", 0.6004, 0.5189, 0.7464], ["Hf", 0.1845, 0.1151, 0.8125], ["O", 0.597, 0.2386, 0.5797], ["O", 0.0147, 0.5085, 0.5907], ["O", 0.6619, 0.8468, 0.713], ["O", 0.1983, 0.9746, 0.8509], ["Dy", 0.4301, 0.9276, 0.8183], ["O", 0.7495, 0.6639, 0.7819], ["O", 0.8375, 0.2789, 0.5453], ["O", 0.219, 0.4612, 0.9328], ["O", 0.0721, 0.8553, 0.9055], ["O", 0.5442, 0.024, 0.6249], ["O", 0.2327, 0.7205, 0.657], ["Hf", 0.8217, 0.1255, 0.8985], ["O", 0.4271, 0.3902, 0.7776], ["O", 0.9077, 0.8509, 0.9711], ["O", 0.8159, 0.1033, 0.7781], ["O", 0.5214, 0.542, 0.6395], ["O", 0.08, 0.2098, 0.574], ["O", 0.0239, 0.6743, 0.8595], ["O", 0.0548, 0.9746, 0.5355], ["Hf", 0.3758, 0.6213, 0.6402], ["O", 0.066, 0.2598, 0.8016], ["Hf", 0.0967, 0.6353, 0.625], ["O", 0.4643, 0.8239, 0.878], ["O", 0.76, 0.4498, 0.6258], ["Hf", 0.2026, 0.8867, 0.6419], ["O", 0.1378, 0.4329, 0.8553], ["O", 0.8175, 0.8722, 0.6392], ["O", 0.9602, 0.4483, 0.8986], ["O", 0.9363, 0.0516, 0.6149], ["O", 0.4608, 0.705, 0.7056], ["O", 0.3543, 0.8812, 0.4904], ["O", 0.6241, 0.634, 0.9903], ["Dy", 0.9291, 0.8858, 0.5761], ["O", 0.712, 0.5066, 0.9348], ["Hf", 0.6248, 0.6562, 0.925], ["O", 0.1312, 0.1728, 0.8746], ["O", 0.5754, 0.5872, 0.8659], ["Hf", 0.8265, 0.032, 0.6644], ["O", 0.0664, 0.0615, 0.7685], ["O", 0.3015, 0.2435, 0.82], ["O", 0.068, 0.8147, 0.7951], ["O", 0.5284, 0.8273, 0.9567], ["Hf", 0.0154, 0.9087, 0.7436], ["O", 0.6101, 0.6413, 0.5056], ["O", 0.8159, 0.4748, 0.7058], ["Hf", 0.0217, 0.3037, 0.8647], ["O", 0.3462, 0.688, 0.5309], ["O", 0.1528, 0.6144, 0.4936], ["O", 0.8541, 0.9398, 0.7218], ["O", 0.9309, 0.7488, 0.7393], ["O", 0.3104, 0.7834, 0.8202], ["O", 0.2223, 0.4785, 0.7608], ["O", 0.3784, 0.4369, 0.505], ["Hf", 0.3858, 0.4565, 0.926], ["Hf", 0.8814, 0.8584, 0.9027], ["Hf", 0.4273, 0.2069, 0.7711], ["Hf", 0.0391, 0.1788, 0.6375], ["O", 0.6954, 0.6554, 0.6916], ["O", 0.7694, 0.9855, 0.9304], ["O", 0.1651, 0.3905, 0.5316], ["O", 0.4126, 0.1935, 0.6321], ["O", 0.9351, 0.316, 0.6218], ["O", 0.3355, 0.0621, 0.784], ["O", 0.6698, 0.0575, 0.6987], ["O", 0.9267, 0.6441, 0.6532], ["O", 0.2842, 0.9675, 0.9412], ["O", 0.7591, 0.7444, 0.9126], ["O", 0.6925, 0.1123, 0.857], ["O", 0.6033, 0.3291, 0.6811], ["O", 0.3348, 0.1646, 0.5453], ["O", 0.0152, 0.3405, 0.7115], ["Dy", 0.5051, 0.8782, 0.6671], ["Hf", 0.6485, 0.4906, 0.6749], ["Hf", 0.2645, 0.4035, 0.8153], ["O", 0.439, 0.7746, 0.6133], ["Hf", 0.0972, 0.5618, 0.9016], ["Hf", 0.2619, 0.5358, 0.5334], ["O", 0.1594, 0.1369, 0.4944]]}, "structure_after_r2scan": {"lattice_angstrom": [[11.81, 0.0, 0.0], [0.0, 11.81, 0.0], [0.0, 0.0, 31.193]], "sites_fractional": [["In", 0.0286, 0.0225, 0.4696], ["In", 0.2633, 0.2796, 0.4869], ["In", 0.0262, 0.5201, 0.4573], ["In", 0.2543, 0.7445, 0.4648], ["In", 0.4789, 0.986, 0.4666], ["In", 0.8011, 0.2993, 0.4777], ["In", 0.5099, 0.5246, 0.474], ["In", 0.7341, 0.7375, 0.483], ["P", 0.1449, 0.3716, 0.4226], ["P", 0.3771, 0.1456, 0.4301], ["P", 0.1253, 0.8773, 0.4231], ["P", 0.3844, 0.6261, 0.4197], ["P", 0.6361, 0.3809, 0.4329], ["P", 0.8779, 0.1353, 0.4306], ["P", 0.632, 0.8758, 0.4287], ["P", 0.8704, 0.6381, 0.4268], ["In", 0.0055, 0.2535, 0.3792], ["In", 0.2573, 0.0096, 0.3803], ["In", 0.9983, 0.7532, 0.3777], ["In", 0.2558, 0.5027, 0.376], ["In", 0.5085, 0.2554, 0.381], ["In", 0.7525, 0.0044, 0.3809], ["In", 0.5087, 0.7584, 0.3778], ["In", 0.7533, 0.5041, 0.3799], ["P", 0.125, 0.125, 0.3313], ["P", 0.375, 0.375, 0.3313], ["P", 0.125, 0.625, 0.3313], ["P", 0.375, 0.875, 0.3313], ["P", 0.625, 0.125, 0.3313], ["P", 0.875, 0.375, 0.3313], ["P", 0.625, 0.625, 0.3313], ["P", 0.875, 0.875, 0.3313], ["In", 0.0, 0.0, 0.2839], ["In", 0.25, 0.25, 0.2839], ["In", 0.0, 0.5, 0.2839], ["In", 0.25, 0.75, 0.2839], ["In", 0.5, 0.0, 0.2839], ["In", 0.75, 0.25, 0.2839], ["In", 0.5, 0.5, 0.2839], ["In", 0.75, 0.75, 0.2839], ["P", 0.125, 0.375, 0.2366], ["P", 0.375, 0.125, 0.2366], ["P", 0.125, 0.875, 0.2366], ["P", 0.375, 0.625, 0.2366], ["P", 0.625, 0.375, 0.2366], ["P", 0.875, 0.125, 0.2366], ["P", 0.625, 0.875, 0.2366], ["P", 0.875, 0.625, 0.2366], ["In", 0.0, 0.25, 0.1893], ["In", 0.25, 0.0, 0.1893], ["In", 0.0, 0.75, 0.1893], ["In", 0.25, 0.5, 0.1893], ["In", 0.5, 0.25, 0.1893], ["In", 0.75, 0.0, 0.1893], ["In", 0.5, 0.75, 0.1893], ["In", 0.75, 0.5, 0.1893], ["P", 0.125, 0.125, 0.142], ["P", 0.375, 0.375, 0.142], ["P", 0.125, 0.625, 0.142], ["P", 0.375, 0.875, 0.142], ["P", 0.625, 0.125, 0.142], ["P", 0.875, 0.375, 0.142], ["P", 0.625, 0.625, 0.142], ["P", 0.875, 0.875, 0.142], ["In", 0.9975, 0.9995, 0.0934], ["In", 0.2468, 0.2531, 0.0939], ["In", 0.9998, 0.4957, 0.0946], ["In", 0.2484, 0.7524, 0.0971], ["In", 0.499, 0.0046, 0.0947], ["In", 0.7518, 0.2433, 0.0923], ["In", 0.4945, 0.498, 0.0925], ["In", 0.7531, 0.7481, 0.0964], ["P", 0.1073, 0.3588, 0.0444], ["P", 0.3687, 0.1244, 0.0454], ["P", 0.1226, 0.8661, 0.0478], ["P", 0.3527, 0.6217, 0.048], ["P", 0.6141, 0.3598, 0.0472], ["P", 0.865, 0.1068, 0.0421], ["P", 0.6304, 0.878, 0.0507], ["P", 0.875, 0.6216, 0.0492], ["In", 0.9868, 0.2293, 0.9936], ["In", 0.2275, 0.0092, 0.0038], ["In", 0.0065, 0.7325, 0.0006], ["In", 0.2127, 0.502, 0.0005], ["In", 0.4741, 0.2593, 0.9962], ["In", 0.7734, 0.9445, 0.9953], ["In", 0.5043, 0.7371, 0.0146], ["In", 0.739, 0.497, 0.008], ["O", 0.9185, 0.5257, 0.789], ["Hf", 0.541, 0.4539, 0.8267], ["O", 0.4565, 0.039, 0.872], ["O", 0.4652, 0.2946, 0.9283], ["Hf", 0.7307, 0.2975, 0.5965], ["O", 0.5163, 0.0728, 0.9515], ["Hf", 0.9139, 0.693, 0.8002], ["O", 0.6936, 0.4121, 0.8092], ["O", 0.3754, 0.4642, 0.8582], ["Hf", 0.1723, 0.0811, 0.5532], ["O", 0.0859, 0.611, 0.9626], ["Hf", 0.5978, 0.7066, 0.7442], ["O", 0.3263, 0.9652, 0.6717], ["O", 0.5597, 0.2871, 0.848], ["O", 0.8271, 0.822, 0.5256], ["O", 0.4533, 0.1344, 0.7067], ["Hf", 0.4709, 0.1225, 0.5714], ["O", 0.1679, 0.0694, 0.6272], ["O", 0.8529, 0.8132, 0.8385], ["Hf", 0.5709, 0.1645, 0.6609], ["O", 0.4726, 0.613, 0.796], ["Hf", 0.1135, 0.0075, 0.9099], ["O", 0.7045, 0.2275, 0.9289], ["O", 0.811, 0.2986, 0.7615], ["O", 0.0716, 0.5044, 0.6693], ["Hf", 0.6844, 0.9906, 0.7555], ["Hf", 0.998, 0.3654, 0.5541], ["Hf", 0.1716, 0.3928, 0.7032], ["O", 0.2682, 0.9334, 0.5755], ["Hf", 0.8102, 0.3693, 0.9249], ["O", 0.3754, 0.412, 0.9912], ["O", 0.86, 0.3711, 0.9844], ["Hf", 0.7087, 0.2277, 0.8111], ["Hf", 0.553, 0.1692, 0.8975], ["O", 0.0757, 0.7963, 0.6015], ["Hf", 0.9482, 0.2007, 0.7536], ["O", 0.9401, 0.1386, 0.6909], ["Hf", 0.3913, 0.841, 0.5505], ["O", 0.3081, 0.498, 0.6802], ["O", 0.94, 0.2248, 0.9267], ["O", 0.9496, 0.0143, 0.8867], ["Hf", 0.3998, 0.6619, 0.8588], ["O", 0.9357, 0.4084, 0.4959], ["O", 0.2849, 0.2509, 0.7242], ["O", 0.0993, 0.0876, 0.9682], ["O", 0.7358, 0.1552, 0.6302], ["O", 0.2311, 0.6465, 0.8782], ["Hf", 0.9071, 0.4828, 0.6458], ["O", 0.0815, 0.904, 0.6865], ["O", 0.5779, 0.1301, 0.7784], ["Hf", 0.4443, 0.9354, 0.9256], ["Hf", 0.8165, 0.7637, 0.684], ["Dy", 0.4022, 0.5264, 0.7383], ["O", 0.4319, 0.6037, 0.9261], ["O", 0.244, 0.5729, 0.597], ["O", 0.8425, 0.2629, 0.8568], ["O", 0.1708, 0.2682, 0.6567], ["O", 0.4994, 0.9783, 0.5364], ["Hf", 0.297, 0.1453, 0.6703], ["Hf", 0.7843, 0.4768, 0.7602], ["O", 0.5711, 0.8669, 0.7809], ["Hf", 0.149, 0.7814, 0.8471], ["O", 0.592, 0.511, 0.7296], ["Hf", 0.1719, 0.101, 0.8138], ["O", 0.5905, 0.235, 0.568], ["O", 0.0063, 0.5148, 0.5865], ["O", 0.6532, 0.8469, 0.7097], ["O", 0.1915, 0.9588, 0.8502], ["Dy", 0.422, 0.9194, 0.818], ["O", 0.7396, 0.6521, 0.7732], ["O", 0.8264, 0.283, 0.5445], ["O", 0.2133, 0.4505, 0.9329], ["O", 0.0631, 0.8384, 0.9025], ["O", 0.5368, 0.0249, 0.6228], ["O", 0.221, 0.7243, 0.658], ["Hf", 0.815, 0.114, 0.8995], ["O", 0.4338, 0.3722, 0.7806], ["O", 0.9073, 0.8481, 0.9696], ["O", 0.8033, 0.0925, 0.7823], ["O", 0.5081, 0.5441, 0.6305], ["O", 0.0701, 0.2123, 0.5717], ["O", 0.0223, 0.6542, 0.8539], ["O", 0.0464, 0.9761, 0.5342], ["Hf", 0.368, 0.6251, 0.6424], ["O", 0.0415, 0.2301, 0.8085], ["Hf", 0.0958, 0.6382, 0.6248], ["O", 0.4601, 0.8119, 0.8763], ["O", 0.7521, 0.4661, 0.6136], ["Hf", 0.1943, 0.8895, 0.6392], ["O", 0.1324, 0.4153, 0.8553], ["O", 0.8094, 0.877, 0.6365], ["O", 0.9558, 0.4386, 0.9001], ["O", 0.9368, 0.0496, 0.6139], ["O", 0.4517, 0.6974, 0.702], ["O", 0.3493, 0.8811, 0.4882], ["O", 0.6217, 0.6237, 0.9914], ["Dy", 0.924, 0.8839, 0.5752], ["O", 0.7045, 0.4947, 0.9343], ["Hf", 0.6179, 0.6509, 0.9268], ["O", 0.1326, 0.1583, 0.8773], ["O", 0.5716, 0.5808, 0.8674], ["Hf", 0.8231, 0.0344, 0.6623], ["O", 0.0611, 0.0489, 0.7666], ["O", 0.2836, 0.2349, 0.8149], ["O", 0.0627, 0.8012, 0.7915], ["O", 0.5285, 0.8086, 0.9545], ["Hf", 0.0086, 0.8995, 0.7411], ["O", 0.6031, 0.6423, 0.5048], ["O", 0.8084, 0.4655, 0.6962], ["Hf", 0.0168, 0.2889, 0.8684], ["O", 0.3372, 0.6897, 0.5294], ["O", 0.1473, 0.6127, 0.4926], ["O", 0.8472, 0.939, 0.7203], ["O", 0.9219, 0.7438, 0.7356], ["O", 0.3068, 0.7717, 0.8185], ["O", 0.228, 0.4694, 0.7614], ["O", 0.3714, 0.438, 0.5047], ["Hf", 0.3798, 0.4457, 0.9285], ["Hf", 0.8757, 0.8467, 0.9012], ["Hf", 0.4108, 0.1941, 0.7664], ["Hf", 0.0298, 0.1832, 0.635], ["O", 0.6879, 0.6593, 0.6818], ["O", 0.7615, 0.9728, 0.9288], ["O", 0.1558, 0.3923, 0.5304], ["O", 0.4083, 0.1953, 0.6281], ["O", 0.924, 0.3199, 0.6201], ["O", 0.3234, 0.051, 0.7822], ["O", 0.6709, 0.0671, 0.6993], ["O", 0.9197, 0.6587, 0.6473], ["O", 0.279, 0.9532, 0.9409], ["O", 0.7564, 0.7326, 0.9144], ["O", 0.6857, 0.1035, 0.8585], ["O", 0.6144, 0.3266, 0.6559], ["O", 0.3254, 0.1666, 0.5425], ["O", 0.0344, 0.3243, 0.7275], ["Dy", 0.493, 0.8808, 0.6653], ["Hf", 0.6379, 0.497, 0.6645], ["Hf", 0.2624, 0.3969, 0.8163], ["O", 0.4252, 0.781, 0.6128], ["Hf", 0.0916, 0.5501, 0.9003], ["Hf", 0.2546, 0.5351, 0.5334], ["O", 0.1513, 0.1372, 0.4921]]}, "definitions": "The barrier for holes is the channel's valence edge less the insulator's, and that for electrons is the insulator's conduction edge less the channel's. By our own rule, the glass's valence edge passes over one filled level for every 20 anions, which in oxides usually puts it 0.2 to 0.7 eV under the highest, and with nitrogen can put it further. Its conduction edge passes over up to as many empty levels that are spread over fewer than ten atoms.", "run_times": ["r²SCAN and HSE06 on the channel's crystal in our DFT code (8 atoms): 28 s on 16 vCPUs (AMD EPYC).", "melt, quench and vibrations of the glass with PET-MAD, 6 runs (103 atoms): 875 to 1,876 s each on 4 vCPUs (AMD EPYC, Intel Xeon).", "r²SCAN relaxation of the glass in our DFT code, 6 runs (103 atoms): 170 to 494 s each on 16 vCPUs (AMD EPYC, Intel Xeon).", "levels of the glass in our DFT code, once with HSE06 and twice with dielectric-dependent PBE0, 6 runs (103 atoms): 437 to 1,045 s each on 16 vCPUs (AMD EPYC, Intel Xeon).", "melt and quench of the insulator on the channel with PET-MAD, 10 runs (230 atoms): 930 to 1,713 s each on 16 vCPUs (AMD EPYC, Intel Xeon).", "r²SCAN relaxation of the stack in our DFT code, 10 runs (230 atoms): 252 to 685 s each on 16 vCPUs (AMD EPYC, Intel Xeon)."]}